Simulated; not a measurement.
{"formula": "K4GeO3(NH2)2", "space_group": "P2_1/c", "property": "refractive index and optical absorption", "method": {"name": "r²SCAN by independent particles, moved to HSE06's gap, without excitons, local fields, phonons or spin–orbit coupling", "program": "dft", "known_error": "In our tests on 54 crystals with direct gaps over 1.2 eV, it missed the refractive index measured below the gap by 3% on average, while Abbe numbers were about a quarter too high, and absorption near the edge was often only half the measured."}, "notes": ["The remaining notes are on the crystal's structure and ground state.", "The gap in r²SCAN is typically 20 to 30% too narrow, by our tests."], "structure": {"cell": {"a": 10.868, "b": 6.426, "c": 12.182, "beta": 105.73}, "sites": [["K", "4e", 0.0136, 0.1211, 0.3527], ["K", "4e", 0.1353, 0.1053, 0.1134], ["K", "4e", 0.3031, 0.6154, 0.1753], ["K", "4e", 0.352, 0.1858, 0.3995], ["Ge", "4e", 0.1981, 0.6936, 0.3999], ["O", "4e", 0.1072, 0.7334, 0.9925], ["O", "4e", 0.1565, 0.0516, 0.838], ["O", "4e", 0.1977, 0.6196, 0.7955], ["N", "4e", 0.3726, 0.6888, 0.492], ["N", "4e", 0.3991, 0.2261, 0.1644], ["H", "4e", 0.388, 0.554, 0.5389], ["H", "4e", 0.435, 0.0831, 0.1937], ["H", "4e", 0.4309, 0.678, 0.4391], ["H", "4e", 0.4807, 0.1879, 0.6736]], "relaxed_in": "r²SCAN", "starting_structure": "a calculated one from the Materials Project"}, "values": {"refractive_index_at_long_wavelengths": 1.61, "electronic_permittivity": 2.6, "refractive_index_at_589_nm": 1.63, "refractive_index_at_589_nm_by_polarisation": {"perpendicular to the bc plane": 1.63, "along b": 1.63, "along c": 1.65}, "birefringence_at_long_wavelengths": 0.02, "birefringence_at_589_nm": 0.025, "abbe_number": 37, "onset_of_direct_absorption_at_1_per_μm_eV": 4.13, "onset_above_band_gap_eV": 0.09, "onset_of_direct_absorption_at_10_per_μm_eV": 6.03, "direct_absorption_at_589_nm_per_μm": 0, "efficiency_of_an_ideal_solar_cell_0.5_μm_thick_by_direct_absorption_percent": 0.0}, "ground_state": {"method": "r²SCAN", "program": "dft", "energy_above_hull_meV_per_atom": 1, "magnetic_order": "none"}, "notes_on_the_results": {"notes": ["Every transition is moved up by 0.88 eV, which makes the least direct gap 4.04 eV, as in HSE06. That is also its band gap, to within 0.02 eV.", "The transition across r²SCAN's least direct gap, at Γ, is weak: its Kane energy 2|p|²/m is 0.70 eV, as a mean over polarisations. That is summed over the 2 transitions within about 0.03 eV of the lowest. The first transition at that point whose mean Kane energy is 1 eV or more lies 2.67 eV higher.", "Some polarisation reaches 1 per μm at 4.05 eV, and at 4.74 eV all of them do, a spread of 0.69 eV. The first polarisation lies at 3° from c and the last nearly perpendicular to the bc plane, 89° apart.", "Up to 11 eV, the mean ε₂, smoothed by 0.1 eV, has a peak of 2.2 at 9.4 eV.", "The onsets share the error of HSE06's gap. In our tests on crystals other than halides to which it gave 4 to 6 eV, HSE06 missed 14 measured band gaps by 0.4 eV on average, nearly always too narrow, and 28 edges of absorption by as much, either way."]}, "run_times": {"this_property": ["HSE06 single point with band energies (56 atoms, 9 k-points, bands at 7 k-points): 31 s on 32 vCPUs (AMD EPYC).", "r²SCAN single point with independent-particle optics (56 atoms, 24 k-points, 12-point k-mesh for the optics, 336 bands, k·p interpolation between the k-points): 61 s on 16 vCPUs (AMD EPYC).", "r²SCAN single point with independent-particle optics (56 atoms, 24 k-points, 1 k-point for the optics, 89 empty bands): 34 s on 16 vCPUs (AMD EPYC).", "Together these used 42 vCPU-minutes."]}}